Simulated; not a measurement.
{"formula": "Y3Ir", "space_group": "Cmcm", "property": "relaxed structure and formation energy", "method": {"name": "r²SCAN", "program": "dft", "known_error": "On alloys and other crystals with few anions or none in our tests, it missed measured formation enthalpies by 0.05 eV per atom and volumes by 1.5% on average. Its competing phases and elements may have used any of our builds. Put on one zero, their energies agreed within 0.13 meV per atom in nine of ten, but about one magnetic run in fifty ended in another state."}, "notes": ["A learned potential took the relaxation's first steps, and DFT finished it. No distortion of lower symmetry was looked for, except any that an order of spins or orbitals brings, so the crystal may be unstable against one.", "The values with spin–orbit coupling rest on a further run, with no atom moved and the spins started along c. All the others leave it out.", "The hull is built from a list of measured and predicted phases of these elements, in the same method. Most of those were relaxed by a learned potential and then loosely by DFT, which in a few left the potential's cell as it was.", "In our tests the cohesive energies of 22 transition metals missed by 0.4 eV per atom on average, and a compound carries its elements' errors in proportion.", "The states at the Fermi level are averaged over about 0.1 eV.", "A label such as Y1 counts that element's sites, in the structure's order.", "The formation energy is relative to hcp Y (ferromagnetic in r²SCAN, unlike the real metal; the moments lower that metal by about 40 meV per Y atom) and fcc Ir."], "caution": "Some of these results are doubtful; see the notes after them.", "values": {"formation_energy_eV_per_atom": -0.562, "energy_above_hull_meV_per_atom": 38, "cohesive_energy_eV_per_atom": 5.43, "band_gap_eV": 0.0, "states_at_fermi_level_per_eV_per_atom": 0.92, "unenhanced_sommerfeld_coefficient_mJ_per_K2_per_mol_of_atoms": 2.16, "density_g_per_cm3": 6.98, "volume_Å3_per_atom": 27.31, "magnetic_order": "ferromagnetic", "kind_of_order_is_decided_in_this_method": false, "net_moment_μB_per_formula_unit": 0.34, "formation_energy_with_spin_orbit_eV_per_atom": -0.554, "band_gap_with_spin_orbit_eV": 0.0, "states_at_fermi_level_with_spin_orbit_per_eV_per_atom": 0.94, "dimensions_of_bonding": 3, "is_polar": false, "nearest_neighbours_Å": {"Y–Ir": 2.83}, "neighbours": {"Y1": "2 Ir at 2.83 Å (86° apart) and 12 Y at 3.59 to 3.86 Å", "Y2": "3 Ir (2 at 2.90 and 1 at 3.17 Å) and 11 Y at 3.34 to 3.86 Å", "Ir": "8 Y (2 at 2.83, 4 at 2.90 and 2 at 3.17 Å)"}, "shortest_distances_of_other_pairs_Å": {"Ir–Ir": 3.86}, "lowest_mixture_of_other_formulas": [{"formula": "Y5Ir2", "space_group": "C2/c", "share_of_atoms": 0.875, "formation_energy_eV_per_atom": -0.685, "structure_is_from": "the Materials Project"}, {"formula": "Y", "share_of_atoms": 0.125}], "energy_above_that_mixture_meV_per_atom": 38}, "measured": ["Measured on Y3Ir (Pnma): band gap 0 eV (metallic, no gap)."], "structure": {"cell": {"a": 3.86, "b": 12.34, "c": 9.174}, "sites": [["Y", "4c", 0, 0.0764, 0.25], ["Y", "8f", 0, 0.3564, 0.0678], ["Ir", "4c", 0, 0.7446, 0.25]], "relaxed_in": "r²SCAN", "before_relaxation": {"source": "a calculated one from the Alexandria database", "space_group": "Cmcm", "cell": {"a": 3.902, "b": 12.146, "c": 9.145}, "sites": [["Y", "4c", 0, 0.0741, 0.25], ["Y", "8f", 0, 0.3583, 0.0666], ["Ir", "4c", 0, 0.7464, 0.25]]}}, "notes_on_the_results": {"notes": ["Another structure of this formula, one from the Materials Project in space group Pnma, lies 36 meV per atom below the crystal. That structure has a formation energy of −0.598 eV per atom and 27.2 Å³ per atom, and is listed with 16 atoms in its primitive cell. On its own mesh of k-points, that structure's gap is zero in r²SCAN. The Materials Project or the COD lists a sample in that space group.", "The magnetic order is undecided, since the lowest states are too close to rank with confidence. DFT often gives a metal weak moments that the real one lacks, so this one's may not be real."]}, "run_times": {"relaxation_and_ground_state": ["The learned potential PET-MAD, first guess at the structure, which DFT may not use (8 atoms): 10 s on 4 vCPUs (Intel Xeon).", "r²SCAN single point, 11 runs (8 atoms): from 13 s (162 k-points, light settings) to 73 s (162 k-points, spin-polarised, light settings) on 4 vCPUs (Intel Xeon), summing to 8.8 min.", "r²SCAN single point (8 atoms, 432 k-points, spin-polarised): 18 s on 16 vCPUs (AMD EPYC).", "r²SCAN relaxation, 2 runs (8 atoms, 160 k-points, 5 steps): 7 s and 44 s (spin-polarised) on 16 vCPUs.", "r²SCAN single point with band energies (8 atoms, 432 k-points, bands at 187 k-points, spin-polarised): 36 s on 16 vCPUs (Intel Xeon).", "r²SCAN single point with density of states (8 atoms, 96 k-points, 768-point k-mesh for the density of states, spin-polarised): 21 s on 16 vCPUs (Intel Xeon).", "r²SCAN+SOC single point with density of states (8 atoms, 96 k-points, 768-point k-mesh for the density of states): 63 s on 16 vCPUs (Intel Xeon).", "Together these used 86 vCPU-minutes."]}}